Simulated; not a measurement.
{"formula": "CuMoF6", "space_group": "P-1", "property": "lattice thermal conductivity", "of": {"temperature_K": 600}, "method": {"name": "the phonons' Boltzmann equation with three-phonon, four-phonon and isotope scattering but none by spins, and wave-like tunnelling between branches, on forces from r²SCAN+U", "program": "The DFT code, phono3py 4.13 and FourPhonon 1.3, with our own scripts for the force constants", "known_error": "In our tests near 300 K, some in PBEsol, crystals that were too anharmonic for this method or had imaginary modes came out at 0.3 to 4 times the measured value."}, "notes": ["The crystal is taken as perfectly ordered, and any mixing of its elements on one kind of site, as in a solid solution, would usually lower the conductivity, and greatly if their masses differ widely.", "The forces are those of the ferrimagnetic state that was calculated, at 0 K. Heat that the spins carry is left out, and so is their scattering of phonons. That scattering would lower the lattice's part, above all where the spins are disordered. In our test at 300 K, MnF₂, MnO and MnTe, and NiO and Fe₂O₃ with a U, came out at 0.7 to 1.4 times their measured conductivities, but Cr₂O₃ at 3.4 times.", "An element's sites are numbered in the order in which the structure lists them.", "Wavevectors q are in the reciprocal axes of the conventional cell.", "The remaining notes are on the crystal's structure and ground state.", "The gap in r²SCAN+U may be too narrow, but a U on Mo or W can also open a gap in a crystal that is really a metal.", "r²SCAN+U can choose the wrong magnetic order, or give one to a crystal that really has none."], "caution": "Some of these results are doubtful; see the notes after them.", "structure": {"cell": {"a": 4.937, "b": 5.078, "c": 5.443, "alpha": 62.43, "beta": 88.78, "gamma": 61.73}, "sites": [["Cu", "1a", 0, 0, 0], ["Mo", "1f", 0.5, 0, 0.5], ["F", "2i", 0.1234, 0.1227, 0.2601], ["F", "2i", 0.2405, 0.1438, 0.7559], ["F", "2i", 0.4113, 0.4669, 0.2615]], "relaxed_in": "r²SCAN+U (U = 2.7 eV on Mo)", "starting_structure": "a calculated one from the Materials Project"}, "values": {"conductivity_W_per_m_K": null}, "ground_state": {"method": "r²SCAN+U", "program": "dft", "energy_above_hull_meV_per_atom": 0, "magnetic_order": "ferrimagnetic"}, "notes_on_the_results": {"notes": ["The conductivity isn't settled, since at 600 K the calculated widths of its phonons are on average 9.4% of their frequencies, and we trust this perturbation theory only up to 8%. The fitted force constants give no imaginary phonon.", "The solution itself came to 2.10 W/(m K), as a mean over directions. That and the figures below may be far off, and count as no values. In our tests, crystals that were too anharmonic mostly came out at 0.4 to 0.9 times their measured conductivities, but CuI at 4 times. The force constants were fitted to the forces in 178 randomly displaced supercells, with Born charges found by perturbation theory with PBEsol+U, on the crystal as relaxed in that, with a U of 7 eV on Cu and 4.38 eV on Mo.", "By direction, the solution came to 2.14 W/(m K) along a, 1.48 along b and 2.82 along c, and its principal values are 1.30, 1.76 and 3.25. The lowest lies 7° from the normal to a and c.", "The heat capacity is 3.06 MJ/(m³ K). In displacements as large as classical thermal motion's, the cubic forces are 29% of the harmonic ones. The strongest bonds set that figure, which says little of a loosely held atom. Over all the modes, most of which carry little heat, the phonons' widths are on average 9.4% of their frequencies. Four-phonon collisions make 27% of the scattering of those that carry the heat.", "Half of the heat is carried by phonons below 62 cm⁻¹, and nine tenths below 318, in a spectrum that reaches 663. Half is carried by free paths of over 4.7 nm, in modes that hold 1.9% of the heat capacity. Half is carried by phonons that are faster than 2.7 km/s, and half by those that live longer than 1.6 ps. These medians follow whichever modes still carry the heat, so more scattering can raise them. Those figures are of the mean over directions. In the worst one, half of the heat is carried by modes that hold 1.5% of the heat capacity, and the carriers' velocities have a median component that way of 1.5 km/s, and their lifetimes a median of 1.2 ps. In the best, those are 0.77%, 3.0 km/s and 1.8 ps.", "By frequency, in steps of 50 cm⁻¹ from zero, the shares of the heat are 38, 35, 8, 4, 2, 2, 3, 2, 1 and 1%, with 5% above 500. By branch, counted from the lowest at each wavevector, the first 6 carry 21, 28, 27, 3, 2 and 1%, and the other 18 together 19%.", "These are the 8 modes with the largest shares of the heat on this mesh of 1,331 wavevectors, each with its number of equivalent wavevectors, its frequency, speed and lifetime, and their joint share: branch 3 at q = (0, 1/11, 1/11), ×2, 27 cm⁻¹, 5.5 km/s, 12 ps, 2.6%; branch 3 at q = (1/11, 1/11, 0), ×2, 25 cm⁻¹, 5.0 km/s, 12 ps, 2.2%; branch 3 at q = (0, 0, 1/11), ×2, 31 cm⁻¹, 5.3 km/s, 12 ps, 2.2%; branch 3 at q = (1/11, 0, 0), ×2, 24 cm⁻¹, 4.3 km/s, 12 ps, 1.6%; branch 2 at q = (1/11, 1/11, 1/11), ×2, 18 cm⁻¹, 2.6 km/s, 28 ps, 1.2%; branch 2 at q = (0, 0, 1/11), ×2, 22 cm⁻¹, 3.4 km/s, 10 ps, 0.8%; branch 3 at q = (1/11, 0, −1/11), ×2, 47 cm⁻¹, 5.6 km/s, 3.9 ps, 0.8%; branch 2 at q = (1/11, 0, 0), ×2, 21 cm⁻¹, 3.4 km/s, 9.3 ps, 0.8%. The modes nearest Γ also stand for the longer waves that the mesh misses, so their shares, and those of the lowest frequencies, depend on the mesh. The four-phonon rates are sampled at random, so the lifetime and share of a mode that is scattered mostly that way can be far off.", "It would be 31% higher without four-phonon scattering, the same with one isotope of each element, and 1% lower by relaxation times, which treat every collision as resisting the flow. Tunnelling between modes gives 25% of it, or 0.53 W/(m K), which is left out of the shares of the heat above. Our own correction for the longest sound waves, which phono3py's mesh samples poorly, gives 7% of the conductivity. In grains of 100 nm, whose walls scatter every phonon, it is 1.93 W/(m K), or 92% as much. Of the heat in those grains, tunnelling aside, half is carried below 68 cm⁻¹ and nine tenths below 336, and the lowest three branches carry 72%. With the bulk crystal's tunnelling, the conductivity within such a grain is 1.97 W/(m K) along a, 1.40 along b and 2.54 along c. Tunnelling isn't calculated again for the mean values without four-phonon scattering, with one isotope of each element and in grains, but is held at 0.53 W/(m K).", "By the fitted force constants, the lowest optical mode at Γ is 114 cm⁻¹, with 100% of its kinetic energy on F (46% on F2 and 28% on F1); and the lowest mode of the waves that double the cell, at q = (0, 1/2, 0), is 43 cm⁻¹, with 39% of its kinetic energy on Mo, 32% on F (16% on F2 and 13% on F1) and 29% on Cu.", "At 600 K its phonons are strongly damped. Heat then also shifts their frequencies, which is left out, and can change the value by a third or more.", "A separate calculation of its harmonic spectrum, by frozen waves, found no imaginary mode at its own wavevectors."]}, "run_times": {"this_property": ["Drawing of randomly displaced supercells: 2 s on 4 vCPUs (AMD EPYC).", "r²SCAN+U single point, 168 runs (spin-polarised): from 14 s (24 atoms, 24 k-points) to 2.3 min (40 atoms, 12 k-points) on 16 vCPUs (AMD EPYC), summing to 79 min.", "r²SCAN+U single point, 14 runs (24 atoms, 18 k-points, spin-polarised): 30 to 48 s each on 4 vCPUs (AMD EPYC), summing to 8.9 min.", "PBEsol+U single point, 4 runs (8 atoms, spin-polarised): from 7 s (48 k-points, light settings) to 12 s (90 k-points) on 4 vCPUs (AMD EPYC), summing to 35 s.", "PBEsol+U single point (8 atoms, 392 k-points, spin-polarised): 15 s on 16 vCPUs (AMD EPYC).", "PBEsol+U search for the lowest filling of the orbitals, 2 runs (8 atoms, 3×3×3 k-mesh, spin-polarised, light settings): 5 to 15 s each on 4 vCPUs (AMD EPYC).", "PBEsol+U relaxation (8 atoms, 90 k-points, spin-polarised, 8 steps): 15 s on 16 vCPUs (AMD EPYC).", "PBEsol+U single point with band energies, 3 runs (8 atoms, 392 k-points, spin-polarised): from 11 s (bands at 15 k-points) to 17 s (bands at 264 k-points) on 16 vCPUs (AMD EPYC), summing to 40 s.", "PBEsol+U DFPT permittivity and Born charges with their ground state (8 atoms, 6×6×6 k-mesh, 6×6×6 k-mesh for the field's response in a reduced basis, 640-point k-mesh for the sum of the electric susceptibility, spin-polarised): 2.4 min on 16 vCPUs (AMD EPYC).", "phono3py and FourPhonon, phonon Boltzmann transport with three-phonon scattering and randomly sampled four-phonon processes, after a fit of force constants to given forces (8 atoms, 1,331 three-phonon q-points): 9.8 min on 16 vCPUs (AMD EPYC).", "Together these used 25 vCPU-hours."]}}